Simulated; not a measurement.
{"formula": "Ag2In2TeSe3", "space_group": "C2", "property": "point defect", "of": {"defect": "F on Te's site"}, "method": {"name": "HSE06 supercell at one k-point, with the atoms held where r²SCAN+rVV10 left them after a search in PBEsol, and corrected for its size", "program": "VASP 6.6.1, with our DFT code for the band gap and the permittivities, and pydefect 0.10.1 for the correction"}, "notes": ["Charges from +1 to −1 were calculated, in a supercell of 48 atoms whose images lie 11.5 Å apart. There, at one mean-value k-point, away from Γ, VASP relaxed eleven defect structures with PBEsol, and then, with r²SCAN+rVV10, the best at each charge that the defect held. A relaxation stops, often at its first step in the second functional, once it is predicted to gain under 4 meV more in the first or 8 meV in the second, and that gain is counted. One that runs out of steps may have up to 50 meV left. The size correction (after Kumagai and Oba) uses a static permittivity of 10.2 to 10.9 by axis, from our DFT code's perturbation theory with r²SCAN. That functional gives this crystal a direct gap of only 0.44 eV, so the permittivity is a rough one, from a coarse k-mesh that avoids the points of high symmetry.", "Only the nearest neighbours are listed, so longer bonds may be left out.", "A shallow level's depth isn't the hybrid's own, since the model takes its mass and permittivity from the study in r²SCAN.", "The remaining notes are on the crystal's structure and ground state.", "r²SCAN+rVV10 puts Cu's and Ag's filled d levels too high, so such a compound's gap is typically 0.6 to 1.1 eV too narrow, and can close."], "values": {"host_band_gap_eV": 0.93, "stable_charges": [1, 0], "transition_levels": [{"charges": "+1/0", "above_valence_band_eV": 0.92, "below_conduction_band_eV": 0.01, "kind": "shallow donor"}]}, "structure": {"cell": {"a": 13.485, "b": 6.165, "c": 6.248, "beta": 116.81}, "sites": [["Ag", "4c", 0.1331, 0, 0.8679], ["In", "4c", 0.1272, 0.5196, 0.3848], ["Te", "2a", 0, 0.2526, 0], ["Se", "2b", 0, 0.7603, 0.5], ["Se", "4c", 0.2507, 0.2659, 0.7412]], "relaxed_in": "r²SCAN+rVV10", "starting_structure": "a calculated one from the Open Quantum Materials Database"}, "ground_state": {"method": "r²SCAN+rVV10", "program": "our DFT code", "energy_above_hull_meV_per_atom": 8, "magnetic_order": "none"}, "notes_on_the_results": {"notes": ["VASP then ran HSE06 on four of the defect's structures and on the perfect cell, with the atoms held. Those are the states that were stable in r²SCAN or might become so, and the hybrid hasn't tested any other charge. The valence-band top is the perfect cell's highest level, moved by r²SCAN's step from its k-point to the true top, and the gap of 0.9 eV is HSE06's by our DFT code. These values leave out spin–orbit coupling, which narrows the ground state's gap by 0.08 eV.", "As the Fermi level rises through the gap, the defect's charge goes from +1 to 0. (+1/0) is shallow: no deeper state of its electron was found, and a hydrogen-like model with a calculated band mass of 0.09 free-electron masses binds it by roughly 0.011 eV. No negative state was found to be stable in the gap (though the crossing (+1/−1) lies only 0.21 eV inside the conduction band).", "Counting from the valence-band top, the study from r²SCAN+rVV10's energies, in the same gap, has (+1/0) shallow, about 0.011 eV from the conduction-band bottom by a hydrogen-like model.", "At a charge of +1, it has 2 In at 2.18 Å, where Te had 2 Ag at 2.77 Å and 2 In at 2.78 Å (of which 2 Ag are now 3.97 to 4.02 Å away), and lies 1.1 Å off the site."], "on_the_method": {"known_error": "Twenty donors' levels were 0.13 eV from measured ones on average, but the eight deeper than 0.1 eV were 0.3 off and the worst 1.2."}}, "run_times": {"this_property": ["Our DFT code, r²SCAN single point, 2 runs (8 atoms): 10 s (36 k-points) and 22 s (180 k-points) on 4 vCPUs (AMD EPYC).", "Our DFT code, r²SCAN single point with band energies (8 atoms, 96 k-points, bands at 180 k-points): 14 s on 16 vCPUs (AMD EPYC).", "Our DFT code, r²SCAN single point with band energies, 3 runs (8 atoms, 96 k-points): from 13 s (bands at 6 k-points) to 16 s (bands at 15 k-points) on 4 vCPUs (AMD EPYC), summing to 43 s.", "Our DFT code, HSE06 single point with band energies (8 atoms, 75 k-points, bands at 1 k-point): 2.5 min on 16 vCPUs (AMD EPYC).", "Our DFT code, HSE06 single point (8 atoms, 75 k-points): 1.9 min on 16 vCPUs (AMD EPYC).", "Our DFT code, r²SCAN single point with band energies (8 atoms, 75 k-points, bands at 4 k-points): 13 s on 4 vCPUs (AMD EPYC).", "Our DFT code, r²SCAN DFPT permittivity and Born charges with their ground state (8 atoms, 32 k-points): 1.9 min on 16 vCPUs (AMD EPYC).", "Our DFT code, r²SCAN DFPT Γ-point phonons with their ground state (8 atoms, 32 k-points): 12 min on 16 vCPUs (AMD EPYC).", "pydefect, finite-size charge corrections, 13 runs: 2 to 3 s each on 4 vCPUs (AMD EPYC), summing to 30 s.", "Its runs, timed or not, include those on the perfect crystal, and the semilocal search for the defect's structures."]}}